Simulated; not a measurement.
{"formula": "RuP2", "space_group": "Pnnm", "property": "large polarons", "method": {"name": "r²SCAN, by Fröhlich's model and Feynman's solution of it, from the band masses, the Born charges and the vibrations at Γ", "program": "dft", "known_error": "In our tests on six simple semiconductors and halides, the electrons' coupling lay within 20% of the value that follows from measurements in five (listed by Devreese, arXiv:cond-mat/0004497) and was half of it in CuCl (whose measured phonon we took from memory), and holes, edges of d or f bands and compounds of Pb, Bi or Po weren't tested."}, "notes": ["Masses are in electron masses, at the polar phonons' energy from each band edge, and α is the Fröhlich coupling. The model leaves out short-range forces, which can trap a carrier whatever its α.", "Here k is in the reciprocal vectors of the cell that is given."], "caution": "Some of these results are doubtful; see the notes after them.", "values": {"electron_frohlich_coupling": 0.327, "electron_polaron_binding_meV": 16, "electron_polaron_mass_m_e": 0.75, "hole_frohlich_coupling": null, "hole_polaron_binding_meV": null, "hole_polaron_mass_m_e": null, "mean_longitudinal_polar_phonon_meV": 48}, "structure": {"cell": {"a": 5.116, "b": 5.902, "c": 2.896}, "sites": [["Ru", "2a", 0, 0, 0], ["P", "4g", 0.1628, 0.3736, 0]], "relaxed_in": "r²SCAN", "starting_structure": "a measured one from the Crystallography Open Database"}, "ground_state": {"method": "r²SCAN", "program": "dft", "energy_above_hull_meV_per_atom": 0, "magnetic_order": "none"}, "notes_on_the_results": {"notes": ["ε∞ is 17.40 and ε₀ is 28.5, and 1/ε∞ − 1/ε₀, as a mean over directions, is 0.0224. The longitudinal polar modes that screen most lie between 39 and 52 meV.", "Electrons, at a point near k = (0, 0, 0.22): the conductivity mass is 0.70, and α uses ⟨√m⟩² = 0.76. Summed over the polar modes, α is 0.33, and with a mean phonon of 48 meV the length √(ħ/2mω) is 10.2 Å. The polaron is bound by 15.8 meV, and its mass is 0.75. With the band's anisotropy, the coupling is taken to add to the polaron's mass as α = 0.37 would in a round band. By direction and band, the masses run from about 0.41 to 1.6 or more, so one mass stands for them only roughly.", "Holes, at a point near k = (0.49, 0.5, 0.14): the conductivity mass is 0.35, and α uses ⟨√m⟩² = 0.35, over 2 bands. Summed over the polar modes, α is 0.22, and with a mean phonon of 48 meV the length √(ħ/2mω) is 15.0 Å. The polaron is bound by 10.8 meV, and its mass is 0.37. None of these numbers for the holes counts as a value, since in r²SCAN another valley at the zone-boundary point k = (0, 0.5, 0.5), or a flat stretch of the band, lies within 0.05 eV of their edge, and the model leaves that out.", "With so narrow a calculated gap, ε∞ and a light band's mass can be far off, and the polarons' values with them.", "The remaining notes are on the crystal's structure and ground state.", "At its size, the gap in r²SCAN is typically 20 to 40% too narrow, by our tests, and can be under half the real one."]}, "run_times": {"this_property": ["r²SCAN DFPT Γ-point phonons, permittivity and Born charges with their ground state (6 atoms, 270 k-points, further k-points of its own for the field's response): 18 s on 16 vCPUs (AMD EPYC).", "r²SCAN single point with band energies, 6 runs (6 atoms, 270 k-points): from 6 s (bands at 1 k-point) to 9 s (bands at 197 k-points) on 4 vCPUs, summing to 41 s.", "Together these used 7.5 vCPU-minutes."]}}